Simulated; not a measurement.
{"formula": "GdLu3S6", "space_group": "P2_1/m", "property": "effective masses", "method": {"name": "r²SCAN without spin–orbit coupling or phonons, as the bare bands' conductivity masses, averaged over each edge's carriers at 300 K", "program": "The DFT code and BoltzTraP2 26.3.1", "known_error": "We have no test on magnets, whose masses depend strongly on the functional."}, "notes": ["A carrier's mass is the harmonic mean over directions.", "The distance to the next band is the least at one k-point, among the states within 0.1 eV of the edge.", "A density-of-states mass is that of one band with both spins which would hold as many carriers.", "Spin–orbit coupling on its heavy atoms can change the masses markedly.", "The moments are held in their order, which a real crystal may have lost at 300 K. Another order, even of nearly the same energy, can halve or double a heavy mass.", "The remaining notes are on the crystal's structure and ground state.", "The gap in r²SCAN is typically 20 to 30% too narrow, by our tests.", "r²SCAN can choose the wrong magnetic order, or give one to a crystal that really has none."], "caution": "The crystal's structure or ground state is in some doubt; see the notes after the results.", "values": {"electron_mass_mₑ": 0.72, "electron_masses_by_direction_mₑ": {"along b": 0.39, "at 12° from the normal to the ab plane": 0.95, "at 12° from a": 1.7}, "electron_density_of_states_mass_mₑ": 0.54, "effective_density_of_conduction_states_at_300_K_per_cm3": 9.9e+18, "conduction_bottom_at": "Γ", "distance_to_the_next_conduction_band_of_its_spin_eV": 0.58, "distance_to_the_conduction_bottom_of_the_other_spin_eV": 0.19, "hole_mass_mₑ": 0.68, "hole_masses_by_direction_mₑ": {"at 3° from [10−1]": 0.31, "along b": 1.5, "at 4° from [101]": 1.8}, "hole_density_of_states_mass_mₑ": 0.91, "effective_density_of_valence_states_at_300_K_per_cm3": 2.2e+19, "valence_top_at": "Γ", "distance_to_the_next_valence_band_of_its_spin_eV": 0.32, "distance_to_the_valence_top_of_the_other_spin_eV": 0.01}, "structure": {"cell": {"a": 10.881, "b": 3.884, "c": 11.114, "beta": 109.04}, "sites": [["Gd", "2e", 0.0472, 0.25, 0.1941], ["Lu", "2e", 0.161, 0.25, 0.5859], ["Lu", "2e", 0.4383, 0.25, 0.333], ["Lu", "2e", 0.6815, 0.25, 0.0014], ["S", "2e", 0.1153, 0.25, 0.9635], ["S", "2e", 0.3948, 0.25, 0.5602], ["S", "2e", 0.4769, 0.25, 0.1126], ["S", "2e", 0.7379, 0.25, 0.7728], ["S", "2e", 0.8038, 0.25, 0.2507], ["S", "2e", 0.9188, 0.25, 0.5945]], "relaxed_in": "r²SCAN", "starting_structure": "a measured one from the Crystallography Open Database"}, "ground_state": {"method": "r²SCAN", "program": "dft", "energy_above_hull_meV_per_atom": 3, "magnetic_order": "ferromagnetic", "kind_of_order_is_decided_in_this_method": false}, "notes_on_the_results": {"notes": ["The remaining notes are on the crystal's structure and ground state.", "The magnetic order is undecided, since the lowest states are too close to rank with confidence.", "The gap depends on the order: in r²SCAN and on the same k-points, another state, with opposed spins and no net moment, has a gap that is 0.05 eV wider."]}, "run_times": {"this_property": ["r²SCAN single point with band energies, 10 runs (20 atoms, 100 k-points, spin-polarised): from 45 s (bands at 39 k-points) to 92 s (bands at 160 k-points) on 16 vCPUs (AMD EPYC), summing to 12 min.", "BoltzTraP2, band interpolation and Boltzmann transport (20 atoms, 8 bands, 657 irreducible k-points): 21 s on 4 vCPUs (AMD EPYC).", "Together these used 3.2 vCPU-hours."]}}